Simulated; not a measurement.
{"formula": "Fe3Ni12Ge", "space_group": "P4/mmm", "property": "magnetic moments under pressure", "method": {"name": "r²SCAN, from cells of slightly less and more volume with the shape and atoms relaxed, at 0 K", "program": "dft", "known_error": "In our tests of r²SCAN on three strongly magnetic metals, the net moment's fall with pressure was within 12% of the measured one in two of them, but three times too small in YFe₂, and in 29 crystals whose d ln m/d ln V was 1 or more, another meta-GGA found no magnetic order in half, and typically differed by a factor of two in the rest."}, "notes": ["The remaining notes are on the crystal's structure and ground state.", "r²SCAN puts the magnetic metals Cr, Fe and Co too low in energy beside many of their compounds, so one that has been made can seem unstable, most of all where that element is among its competing phases.", "r²SCAN can give a metal moments that are too large, or that the real one lacks, and can choose the wrong order."], "caution": "The crystal's structure or ground state is in some doubt; see the notes after the results.", "structure": {"cell": {"a": 3.52, "c": 14.085}, "sites": [["Fe", "1a", 0, 0, 0], ["Fe", "2g", 0, 0, 0.2488], ["Ni", "1c", 0.5, 0.5, 0], ["Ni", "1d", 0.5, 0.5, 0.5], ["Ni", "2h", 0.5, 0.5, 0.2493], ["Ni", "4i", 0, 0.5, 0.1244], ["Ni", "4i", 0, 0.5, 0.3727], ["Ge", "1b", 0, 0, 0.5]], "relaxed_in": "r²SCAN", "starting_structure": "a calculated one from the Alexandria database"}, "values": {"log_moment_slope_with_log_volume": 0.51, "hydrostatic_bulk_modulus_GPa": 211}, "ground_state": {"method": "r²SCAN", "program": "dft", "energy_above_hull_meV_per_atom": 8, "magnetic_order": "ferromagnetic", "kind_of_order_is_decided_in_this_method": false}, "notes_on_the_results": {"notes": ["With 2% less and more volume (steps of 0.02 in ln V), and the shape and atoms relaxed, in the same magnetic order, the pressure changes by +4.42 and −4.02 GPa, which is a bulk modulus of 211 GPa. Each 1% of volume changes a by 0.33% and c by 0.34%.", "The integral of the spin density's size, which is 1.24 μB per atom, changes by −1.04% when squeezed and by +1.02% when stretched, so d ln m/d ln V is 0.51. The net moment changes by −0.130 and +0.127 μB per formula unit.", "The remaining notes are on the crystal's structure and ground state.", "The magnetic order is undecided, since the lowest states are too close to rank with confidence."]}, "run_times": {"this_property": ["r²SCAN relaxation in a fixed cell, 7 runs (16 atoms, 512 k-points, spin-polarised): from 21 s to 70 s (both of those: 1 step) on 16 vCPUs, summing to 6.3 min."]}}